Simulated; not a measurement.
{"formula": "MoPd2Au", "space_group": "R3m", "property": "orbital make-up of the electronic states", "method": {"name": "r²SCAN, with Löwdin's projections of the states", "program": "our DFT code", "known_error": "In our tests on 61 crystals, our DFT code and VASP agreed within 0.05 eV on a centre and 1 point on a share nine times in ten, but another choice of orbitals often changes a share by 10 to 60% of itself, and typically moves a centre by 0.1 eV, or by 0.3 for an early metal's d and 0.7 for a metal's p."}, "notes": ["Our DFT code projects the states on free atoms' orbitals, made orthogonal by Löwdin's method, and our own script averages over energy, so counts and shares are approximate.", "A shell's centre is the mean energy of the middle 80% of its filled states, over all its element's atoms, and its marks are the means around their 10% and 90% points. Its count includes its share of the bonds, so a formally empty shell has one too.", "Energies are from the Fermi level, and states are counted down to −12 eV, or −17 for Mo 4d. A shell may have gaps between its marks, so its centre is a mean and needn't be a level. Weight in a distant band can pull a mark far out, and the centre too.", "Densities of states are of both spins, and are converged to about 5%, except beside narrow peaks and in dips. Those at the Fermi level are averaged over about 0.1 eV, so beside a steep edge they take in its tail.", "The rest of the states lies in shells that aren't named, such as most elements' outer s, or in no orbital, as between the atoms. Most metals' empty p shells aren't projected on, so their neighbours' counts and shares take in part of that weight.", "These states are calculated without spin–orbit coupling, which would split Au 5d."], "values": {"filled_shells": {"Mo 4d": {"electrons_per_atom": 5.1, "centre_eV": -2.75, "lower_mark_eV": -5.1, "upper_mark_eV": -0.4}, "Pd 4d": {"electrons_per_atom": 9.2, "centre_eV": -3.13, "lower_mark_eV": -5.1, "upper_mark_eV": -1.1}, "Au 5d": {"electrons_per_atom": 9.7, "centre_eV": -4.37, "lower_mark_eV": -6.3, "upper_mark_eV": -2.1}}, "states_at_the_fermi_level_per_eV_per_atom": 0.79, "mean_states_per_eV_per_atom_in_ranges_from_the_fermi_level": {"−1.5 to 0 eV": 0.81, "−0.3 to 0 eV": 0.94, "0 to 0.3 eV": 0.59, "0 to 1.5 eV": 0.59}, "shares_at_the_fermi_level_percent": {"Mo 4d": 43, "Pd 4d": 40, "Au 5d": 4, "the rest": 13}, "states_at_the_fermi_level_per_eV_per_atom_of_its_element": {"Mo 4d": 1.36, "Pd 4d": 0.63, "Au 5d": 0.12}}, "structure": {"cell": {"a": 2.82, "c": 27.311}, "sites": [["Mo", "3a", 0, 0, 0], ["Pd", "3a", 0, 0, 0.2547], ["Pd", "3a", 0, 0, 0.4121], ["Au", "3a", 0, 0, 0.8333]], "relaxed_in": "r²SCAN", "starting_structure": "a calculated one from the Alexandria database"}, "ground_state": {"method": "r²SCAN", "program": "our DFT code", "energy_above_hull_meV_per_atom": 39, "magnetic_order": "none"}, "notes_on_the_results": {"notes": ["Within 1.5 eV of the Fermi level the density of states, per eV and atom and averaged over about 0.1 eV, is highest (1.11) at the lower end of that range. Within 1.5 eV of the Fermi level it is lowest (0.46) at +1.30 eV."]}, "run_times": {"this_property": ["Our DFT code, r²SCAN single point with density of states (4 atoms, 14×14×14 k-mesh, 27×27×27 k-mesh for the density of states): 27 s on 16 vCPUs (AMD EPYC)."]}}